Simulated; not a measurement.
{"formula": "TiNb2S4", "space_group": "C2/m", "property": "band gap", "method": {"name": "HSE06, without phonons or spin–orbit coupling", "program": "dft", "known_error": "In our tests HSE06 left no gap in two magnets that are measured to have one of about 1 eV or more."}, "notes": ["The calculation keeps the crystal's symmetry, so it could miss a gap that needs orbitals or charges to order, or atoms to pair.", "The remaining notes are on the crystal's structure and ground state.", "Without a U, r²SCAN can turn an insulating sulfide or selenide with moments into a metal, as r²SCAN did GaV₄S₈ in our tests, though most such metals had no gap in HSE06 either.", "r²SCAN can give a metal moments that are too large, or that the real one lacks, and can choose the wrong order."], "caution": "Some of these results are doubtful; see the notes after them.", "structure": {"cell": {"a": 13.316, "b": 3.376, "c": 6.053, "beta": 114.77}, "sites": [["Ti", "2a", 0, 0, 0], ["Nb", "4i", 0.259, 0, 0.3183], ["S", "4i", 0.1055, 0, 0.4435], ["S", "4i", 0.3635, 0, 0.0202]], "relaxed_in": "r²SCAN", "starting_structure": "a guess, made by putting other elements into a known structure and scaling its cell"}, "values": {"band_gap_eV": 0.0, "sizes_of_the_largest_moments_within_atomic_spheres_μB": {"Ti": 0.79}}, "ground_state": {"method": "r²SCAN", "program": "dft", "energy_above_hull_meV_per_atom": 33, "band_gap_eV": 0.0, "magnetic_order": "ferromagnetic"}, "notes_on_the_results": {"notes": ["Neither spin has a gap at the Fermi level in HSE06.", "HSE06's state is the lower of two that were found with the d or f orbitals filled differently, by 2 meV per atom."]}, "run_times": {"this_property": ["HSE06 single point with band energies, 2 runs (7 atoms, 135 k-points, bands at 12 k-points, spin-polarised): 38 to 68 s each on 16 vCPUs (AMD EPYC).", "PBEsol+U single point, 2 runs (7 atoms, 36 k-points, spin-polarised): 8 to 10 s each on 4 vCPUs (AMD EPYC).", "PBEsol+U search for the lowest filling of the orbitals (7 atoms, 36 k-points, spin-polarised, light settings): 95 s on 4 vCPUs (AMD EPYC).", "Together these used 36 vCPU-minutes."]}}